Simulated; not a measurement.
{"formula": "Pb2V2O5(SeO3)2", "space_group": "P-1", "property": "relaxed structure and ground state", "method": {"name": "BEEF-vdW", "program": "VASP 6.6.1", "in_general": "The crystal is relaxed with density functional theory in VASP, a plane-wave PAW code, using BEEF-vdW, a nonlocal van der Waals functional that was trained on molecules, solids and surfaces, with spin. DFT starts from a learned potential's guess (PET-MAD or PET-OMat) where that lies near the starting structure, and from the starting structure too where the guess goes far. A few collinear magnetic orders are tried wherever a moment survives, and the relaxation keeps the starting symmetry unless such an order lowers it. All this is at 0 K, for perfectly ordered crystals, without zero-point energy, spin–orbit coupling or a Hubbard U. VASP gives the energies, forces and stresses, and our own optimiser moves the atoms and the cell, with the stress corrected for the finite cutoff.", "caveats": ["Spin–orbit coupling, which is left out, may narrow this gap. In our tests on 186 insulators with lead, pooled over methods from PBE and r²SCAN to hybrids and G₀W₀, it took 0.3 eV off the gap in the median, and up to 1.4."]}, "values": {"volume_Å3_per_atom": 15.22, "density_g_per_cm3": 5.46, "formation_energy_eV_per_atom": -1.569, "band_gap_eV": 2.49, "least_direct_gap_eV": 2.53, "magnetic_order": "none"}, "structure": {"cell": {"a": 7.018, "b": 7.344, "c": 10.183, "alpha": 97.5, "beta": 92.93, "gamma": 94.97}, "sites": [["Pb", "2i", 0.1256, 0.4545, 0.2468], ["Pb", "2i", 0.1844, 0.1449, 0.8853], ["V", "2i", 0.3251, 0.9456, 0.2541], ["V", "2i", 0.333, 0.8379, 0.5513], ["Se", "2i", 0.3322, 0.6656, 0.9589], ["Se", "2i", 0.3472, 0.4038, 0.6002], ["O", "2i", 0.1215, 0.7582, 0.9262], ["O", "2i", 0.1146, 0.7421, 0.5394], ["O", "2i", 0.1268, 0.7915, 0.2298], ["O", "2i", 0.2376, 0.3988, 0.7458], ["O", "2i", 0.2583, 0.1261, 0.1899], ["O", "2i", 0.2598, 0.4744, 0.036], ["O", "2i", 0.3272, 0.0165, 0.4358], ["O", "2i", 0.3688, 0.9776, 0.703], ["O", "2i", 0.4377, 0.6934, 0.3713], ["O", "2i", 0.4446, 0.821, 0.0959], ["O", "2i", 0.4555, 0.633, 0.6235]], "relaxed_in": "BEEF-vdW", "starting_structure": "a measured one from the Crystallography Open Database", "before_relaxation": {"space_group": "P-1", "cell": {"a": 6.832, "b": 7.181, "c": 9.857, "alpha": 96.03, "beta": 93.66, "gamma": 95.45}, "sites": [["Pb", "2i", 0.1366, 0.4492, 0.2531], ["Pb", "2i", 0.1778, 0.1435, 0.8967], ["V", "2i", 0.3343, 0.9421, 0.2479], ["V", "2i", 0.3427, 0.8411, 0.5517], ["Se", "2i", 0.3335, 0.6621, 0.953], ["Se", "2i", 0.3416, 0.403, 0.6021], ["O", "2i", 0.1173, 0.7511, 0.9223], ["O", "2i", 0.1202, 0.7345, 0.5298], ["O", "2i", 0.1332, 0.785, 0.2276], ["O", "2i", 0.2287, 0.3922, 0.7468], ["O", "2i", 0.2608, 0.1207, 0.175], ["O", "2i", 0.2685, 0.4733, 0.0389], ["O", "2i", 0.3345, 0.0283, 0.4327], ["O", "2i", 0.3615, 0.972, 0.7088], ["O", "2i", 0.4472, 0.7025, 0.3676], ["O", "2i", 0.451, 0.8193, 0.0872], ["O", "2i", 0.4632, 0.6279, 0.6275]]}}, "measured": ["Measured at an unlisted temperature: a = 6.832 Å, b = 7.181 Å, c = 9.857 Å, α = 96.03°, β = 93.66° and γ = 95.45° (Li et al., Inorganic Chemistry, 2010; COD 4315913). The relaxed volume is 8.4% larger. In the measured cell, the relaxed fractional coordinates put every atom within 0.15 Å of its measured place."], "notes_on_the_results": {"notes": ["Relaxed Pb₂V₂O₅(SeO₃)₂: space group P-1, 34 atoms in the primitive cell, 15.22 Å³ per atom, 5.46 g/cm³", "Neighbours: Pb1 and Pb2 have 6 O at 2.40 to 2.92 Å [more O from 3.02 Å]. V1 and V2 have 6 O (5 at 1.62 to 2.19 and 1 at 2.49 to 2.52 Å) [VO₆ octahedron, uneven bonds, angles 71 to 108°]. Se1 and Se2 have 3 O at 1.71 to 1.78 Å [SeO₃ trigonal pyramid]. O1 and O6 have 1 Se at 1.72 to 1.75 Å and 2 Pb at 2.40 to 2.92 Å. O2 has 1 V at 1.62 Å. O3 has 1 V at 1.70 Å and 2 Pb at 2.50 and 2.53 Å. O4 has 1 Se at 1.71 Å and 2 Pb at 2.50 and 2.85 Å. O5 has 1 V at 1.65 Å and 1 Pb at 2.66 Å (V–O–Pb 144°). O7 has 3 V (1 at 1.85, 1 at 1.87 and 1 at 2.52 Å, the nearest two 120° apart). O8 has 2 V at 1.73 and 2.18 Å (109° apart) and 1 Pb at 2.56 Å. O9 has 1 Se at 1.75 Å, 2 V at 2.19 and 2.49 Å and 1 Pb at 2.82 Å. O10 has 1 Se at 1.78 Å, 1 V at 2.01 Å (Se–O–V 129°) and 1 Pb at 2.59 Å. O11 has 1 Se at 1.77 Å and 1 V at 2.00 Å (Se–O–V 122°). The shortest V–V distance is 3.20 Å and Pb–V 3.74 Å.", "Formation energy: −1.569 eV per atom, from fcc Pb (space group Fm-3m), bcc V (space group Im-3m), trigonal Se (space group P3_121) and O₂ molecules.", "Magnetism: no moments survive from a start with parallel spins.", "Band gap (BEEF-vdW): 2.49 eV, indirect, from a point near k = (0.36, 0.1, −0.46) to a point near k = (0.4, 0.41, 0.37). At their nearest, the two edges' k-points lie 0.28 Å⁻¹ apart. The least direct gap is 2.53 eV, at a point near k = (0.4, 0.32, 0.37). Spin–orbit coupling, which is left out, may narrow this gap. In our tests on 186 insulators with lead, pooled over methods from PBE and r²SCAN to hybrids and G₀W₀, it took 0.3 eV off the gap in the median, and up to 1.4. Here k is in the reciprocal axes of the conventional cell."]}, "run_times": {"this_calculation": ["The learned potential PET-OMat, first guess at the structure, which DFT may not use (34 atoms): 12 s on 4 vCPUs (AMD EPYC).", "VASP, BEEF-vdW single point (34 atoms, 12 k-points, spin-polarised, light settings): 3.1 min on 32 vCPUs (Intel Xeon).", "The learned potential PET-OMat, finite-difference Hessian to precondition DFT's relaxation, 3 runs (34 atoms): 18 to 23 s each on 4 vCPUs (AMD EPYC), summing to 61 s.", "VASP, BEEF-vdW relaxation, 3 runs (34 atoms): from 10 min (12 k-points, 3 steps) to 39 min (48 k-points, 3 steps) on 32 vCPUs (AMD EPYC), summing to 62 min.", "VASP, BEEF-vdW single point with band energies (34 atoms, 18 k-points, bands at 188 k-points): 30 min on 32 vCPUs (Intel Xeon).", "Together these used 51 vCPU-hours."]}}